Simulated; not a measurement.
{"formula": "Ti3TaC", "space_group": "C2/m", "property": "Bader charges", "method": {"name": "r²SCAN, with Bader's analysis of the density", "program": "our DFT code", "known_error": "In our tests on over 100 crystals, our DFT code's and VASP's mean charges of an element differed by 0.01 e in the median, and by about 0.3 e at most, in perchlorates, where our DFT code's match a calculation with all the electrons."}, "notes": ["Sites are numbered by element in the order of the structure's list, and are given only where an element's atoms differ by 0.05 e or more.", "A Bader charge is not an oxidation state: in a salt it's usually smaller, and in an alloy it also counts how the atoms share the space.", "Our own script averages the atoms' charges, and gives any maximum of the density on a bond between two like atoms of a non-metal or metalloid to those atoms.", "Electrons between the atoms, as in an electride, count as an atom's unless the density has a maximum there.", "The values leave out spin–orbit coupling."], "structure": {"cell": {"a": 9.69, "b": 4.247, "c": 8.147, "beta": 115.54}, "sites": [["Ti", "4i", 0.1126, 0, 0.1875], ["Ti", "4i", 0.1224, 0, 0.6755], ["Ti", "4i", 0.3649, 0, 0.0641], ["Ta", "4i", 0.3645, 0, 0.5468], ["C", "4i", 0.1251, 0, 0.9363]], "relaxed_in": "r²SCAN", "starting_structure": "a calculated one from the Alexandria database"}, "values": {"mean_charges_e": {"Ti": 1.19, "Ta": -1.33, "C": -2.25}, "charges_of_unlike_sites_e": {"Ti1": 1.23, "Ti2": 1.05, "Ti3": 1.3}, "mean_basin_volumes_Å3": {"Ti": 11.6, "Ta": 27.1, "C": 13.9}}, "ground_state": {"method": "r²SCAN", "program": "our DFT code", "energy_above_hull_meV_per_atom": 100, "magnetic_order": "none"}, "run_times": {"this_property": ["Our DFT code, r²SCAN single point with Bader charges (10 atoms, 576 k-points): 21 s on 16 vCPUs (AMD EPYC)."]}}